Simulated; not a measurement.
{"formula": "Tl2CuPaSe4", "space_group": "P2/m", "property": "refractive index and optical absorption", "method": {"name": "r²SCAN+rVV10 by independent particles, moved to HSE06's gap, without excitons, local fields, phonons or spin–orbit coupling", "program": "dft", "known_error": "In our tests on 54 crystals with direct gaps over 1.2 eV, it missed the refractive index measured below the gap by 3% on average, while Abbe numbers were about a quarter too high, and absorption near the edge was often only half the measured."}, "notes": ["The onsets share the error of HSE06's gap. In our three tests on gaps that end in an empty f level, HSE06 without spin–orbit coupling lay 0 to 1.1 eV above the measured optical gap.", "Coordinates of k are in the reciprocal axes of the conventional cell.", "The remaining notes are on the crystal's structure and ground state.", "Few compounds of Pa have been made, so a missing competing phase is likelier than usual.", "r²SCAN+rVV10 puts Cu's and Ag's filled d levels too high, so such a compound's gap is typically 0.6 to 1.1 eV too narrow, and can close.", "With spin–orbit coupling a gap in r²SCAN+rVV10 is usually too narrow, so it needn't be nearer the real one than the gap without."], "caution": "Some of these results are doubtful; see the notes after them.", "values": {"refractive_index_at_long_wavelengths": 3.44, "electronic_permittivity": 11.8, "refractive_index_at_589_nm": 3.35, "refractive_index_at_589_nm_by_polarisation": {"nearly perpendicular to the bc plane": 3.37, "along b": 3.17, "at 6° from c": 3.58}, "birefringence_at_long_wavelengths": 0.438, "birefringence_at_589_nm": 0.414, "abbe_number": null, "onset_of_direct_absorption_at_1_per_μm_eV": 0.87, "onset_above_band_gap_eV": 0.04, "onset_of_direct_absorption_at_10_per_μm_eV": 1.49, "direct_absorption_at_589_nm_per_μm": 20, "efficiency_of_an_ideal_solar_cell_0.5_μm_thick_by_direct_absorption_percent": 25.2}, "structure": {"cell": {"a": 6.371, "b": 4.196, "c": 8.175, "beta": 107.08}, "sites": [["Tl", "1a", 0, 0, 0], ["Tl", "1e", 0.5, 0.5, 0], ["Cu", "1f", 0, 0.5, 0.5], ["Pa", "1g", 0.5, 0, 0.5], ["Se", "2m", 0.242, 0, 0.7061], ["Se", "2n", 0.2457, 0.5, 0.3057]], "relaxed_in": "r²SCAN+rVV10", "starting_structure": "a calculated one from the Alexandria database"}, "ground_state": {"method": "r²SCAN+rVV10", "program": "dft", "energy_above_hull_meV_per_atom": 72, "magnetic_order": "none"}, "notes_on_the_results": {"notes": ["Every transition is moved up by 0.69 eV, which makes the least direct gap 0.85 eV, as in HSE06. The band gap in HSE06 is 0.83 eV, and without phonons nothing is absorbed between the two.", "The transition across r²SCAN+rVV10's least direct gap, at the zone-boundary point k = (0.5, 0.5, −0.5), is weak: its Kane energy 2|p|²/m is 0.19 eV, as a mean over polarisations. The first transition at that point whose mean Kane energy is 1 eV or more lies 1.89 eV higher.", "Some polarisation reaches 1 per μm at 0.85 eV, and at 1.13 eV all of them do, a spread of 0.27 eV. The first polarisation lies at 9° from c and the last at 32° from a, 85° apart.", "Up to 8 eV, the mean ε₂, smoothed by 0.1 eV, has peaks of 7.7 at 1.8 eV and 12 at 5.6 eV.", "Light of 589 nm lies above the direct gap, so the index there is the real part of a complex one, which we haven't tested and which can change fast with the wavelength. The mean index doesn't rise from 656 nm to 486, where it is 3.50 and 3.29, so it has no Abbe number.", "Sunlight (AM1.5G) offers 53.0 mA/cm² above the band gap of 0.83 eV, of which a film 500 nm thick on a mirror, with no reflection at its front, absorbs 50.6. With only the radiative loss of a perfect absorber with that gap, a film's efficiency would be 25.2%. That is as uncertain as the absorption near the edge.", "The shift exceeds the gap that it corrects, so the strength of the absorption near the edge is uncertain. If p, d or f levels of Tl and Pa form a band edge, spin–orbit coupling mixes them, which can brighten a weak or forbidden transition, though not one that parity forbids, and can shrink the spread between polarisations. r²SCAN+rVV10 misplaces the f levels of Pa, so the transitions from or to them are unreliable.", "Spin–orbit coupling, which is left out, narrows the least direct gap by 0.16 eV, and may move the onsets by as much.", "Spin–orbit coupling may invert these bands, which would make this spectrum's edge false.", "The remaining notes are on the crystal's structure and ground state.", "Spin–orbit coupling takes the ground state's density of states at the Fermi level from 0.00 to 0.07 per eV per atom."]}, "run_times": {"this_property": ["HSE06 single point with band energies, 2 runs (8 atoms, 80 k-points): 2.4 min (bands at 6 k-points) and 2.8 min (bands at 5 k-points) on 16 vCPUs (Intel Xeon).", "HSE06 single point (8 atoms, 80 k-points): 71 s on 16 vCPUs (Intel Xeon).", "r²SCAN+rVV10 single point with independent-particle optics (8 atoms, 144 k-points, 72-point k-mesh for the optics, 112 bands, k·p interpolation between the k-points): 33 s on 4 vCPUs (AMD EPYC).", "r²SCAN+rVV10 single point with independent-particle optics (8 atoms, 144 k-points, 1 k-point for the optics, 23 empty bands): 21 s on 4 vCPUs (AMD EPYC).", "Together these used 1.8 vCPU-hours."]}}